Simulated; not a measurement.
{"fragment": "H2", "formula": "H2", "covered_by": "H*, 12 in the cell, or 10.8 a nm²", "face": "CoSi₂(111)", "about": "Part of a network of reactions for the thermal atomic layer deposition of CoSi2 on itself. The slab was cut from the crystal at rev-vdW-DF2's lattice (a = 5.349 Å), and is 10.7 Å thick, with its lowest 50% of atoms held and Si outermost. In rev-vdW-DF2 it had the lowest surface energy of 18 endings of 9 low-index faces that aren't polar, each in its smallest cell, at chemical potentials midway between those of the film's equilibria with its two neighbouring solids. In rev-vdW-DF2's tests of this slab with Cl, CO and an adatom, a finer k-mesh than the energies' moved an energy of adsorption by up to 0.02 eV (1.6%), a wider cell (where the site was the same) by 0.01 eV (1.2%), and more held layers by 0.09 eV (7.5%), where the percentages are of those energies' mean size.", "method": "Plane-wave PAW DFT in our DFT code. rev-vdW-DF2 made the structures and vibrations, from starts that learned potentials proposed, and r²SCAN+rVV10, optB88-vdW and RPBE are single points on those structures. optB88-vdW is close kin to rev-vdW-DF2, so their agreement shows little. RPBE has no dispersion, so it binds large fragments too weakly, to the slab and to each other. A star marks what is adsorbed. Energies are electronic, with no zero-point energy unless they say so. PET-MAD ran with D3 dispersion. The slab is Co36Si72, with its lowest 54 atoms held, in a cell of 1.12 nm² by 27.5 Å, with a dipole correction. Its k-mesh is 2×2 shifted for structures and 3×3 shifted for energies, which are extrapolated from a Gaussian smearing of 0.2 eV. Each energy had a search for lower electronic states. rev-vdW-DF2's also tested for a magnet, and the other methods have spin only where it found one. In a bond or a structure the slab's atoms are marked (s) and the layer's (l), and z is from the slab's highest atom under the layer alone. Atoms count as bonded within 1.22 times the sum of their covalent radii plus 0.1 Å, and hollows of different stacking aren't told apart. Wavenumbers are with the slab held still, so by the reduced mass the stretch of a bond to one of its atoms is too low, by up to about half where that atom is much the lighter. The layer is held still too, so the stretch of a heavy atom's bond to one of its light atoms can be several times too low. The layer's copies are spectators, and whatever the equation names is added to them. Every structure has that same count, which stay whole on the slab but are arranged anew, and its energy is taken against the layer alone, as its own search arranged it, which needn't be the lowest way. What is added can squeeze the spectators into the rest of a small cell, which can cost more than on a wide face at this coverage. Only a metal atom that is added, bare or in a complex, may bond to spectators, and not if one of its ligands is their like. Any other bond to one counts as another species, and so as another step. Whether such a layer would form, or last at a process's temperature, isn't tested here.", "the_layer_alone_in_rev-vdW-DF2": {"copies_by_their_bonds": {"H to 1 Co and 1 Si": 9, "H to 1 Si": 3}}, "known_errors": ["Against 9 binding energies of H, O and small molecules on Ru, Rh and Ir, derived from measurements, the mean absolute error was 0.33 eV (29% of the mean size) in rev-vdW-DF2, 0.49 (43%) in r²SCAN+rVV10, 0.33 (29%) in optB88-vdW and 0.29 (25%) in RPBE. In rev-vdW-DF2, all of them were too strong. RPBE's error is mostly that of NH₃ and two alkanes, which it binds too weakly or not at all. In rev-vdW-DF2, 7 differences between them of over 0.2 eV (0.61 on average) were 25% off, and 100% had the right sign. So rev-vdW-DF2 missed our pass mark (0.2 eV and 25%, with differences under 50% off and 85% right in sign). Trends between faces are barely tested. No measured case had a halogen, a precursor or a large ligand, or was on Mo or a compound.", "That check is of clean faces. Among spectators only two values were checked, water's binding among O on Ru and CO's barrier to burning among O on Rh (with 0.44 of a layer, against the measured 0.5), and the mean absolute error was 0.18 eV (20% of the mean size) in rev-vdW-DF2, 0.33 (37%) in r²SCAN+rVV10, 0.18 (21%) in optB88-vdW and 0.27 (30%) in RPBE. These are too few for a pass.", "A lower arrangement may exist. A fragment that is no step's reactant has seldom had such a start.", "Of 161 random states and tops on covered faces, a search twice as long from another seed found one lower by over 0.1 eV for 29 (18%), by 1.12 eV at most, and only a higher one for 25. It found one for 1 of the 2 that had none.", "In 14 random cases with no spin in the narrower cells, VASP's r²SCAN+rVV10 gave the saddles' heights over their two ends within 0.008 eV of this program's on average (1.0% of their mean size), and 0.04 eV at worst."], "search": "The learned potential PET-MAD relaxed 56 starts, and then 32 changes to the lowest. The starts brought the free molecule down onto the layer or into a hole in it, or took its poses from the clean face, so a lower form may lie behind a barrier. Another learned potential relaxed the lowest again. DFT relaxed 5 of the proposed structures.", "reaction": "H2(g) → H2*", "its_energy_eV": {"covered": {"rev-vdW-DF2": -0.06, "r²SCAN+rVV10": -0.05, "optB88-vdW": -0.08, "RPBE": 0.02, "range": "0.10 eV, of values near zero (0.03 eV without RPBE)", "signs": "too near zero to tell"}, "clean": {"rev-vdW-DF2": -0.05, "r²SCAN+rVV10": -0.04, "optB88-vdW": -0.06, "RPBE": 0.01}}, "rise_from_the_clean_face_eV": {"rev-vdW-DF2": -0.01, "r²SCAN+rVV10": -0.01, "optB88-vdW": -0.01, "RPBE": 0.0, "range": "0.01 eV, of values near zero (0.00 eV without RPBE)", "signs": "too near zero to tell"}, "in_rev-vdW-DF2": {"bonded": "it lies clear of the slab", "bonded_on_the_clean_face": "no bond to the slab", "bonds_to_the_slab_Å": "none, and the nearest contact is 3.59 Å", "own_bonds_Å": {"H1–H2": 0.75}, "bader_charge_e": -0.01, "bader_charges_e": {"H1": -0.01, "H2": 0.0}, "work_function_eV": {"the_layer_alone": 4.57, "with_it": 4.57}, "wavenumbers_cm-1": "46 116 126 149 177 4272", "to_the_nearest_spectators_Å": ["H2–H(l) 2.55", "H1–H(l) 2.88", "H2–H(l) 3.04"], "structure_Å": "H1 0.00 0.00 3.20; H2 0.04 -0.69 2.90; H(l) -0.14 -2.81 1.50; H(l) -0.80 1.23 0.71; H(l) -2.06 -0.93 0.72"}, "run_times": ["a search for a fragment's layers with the learned potential PET-MAD (134 atoms): 1,707 s on 16 vCPUs (AMD EPYC).", "anneals by molecular dynamics, and relaxations with a learned potential, and not DFT (120 atoms): 94 s on one shared H100.", "relaxations with a learned potential, and not DFT, 2 runs (120 to 122 atoms): 1 s each on one shared H100.", "rev-vdW-DF2 relaxation of a slab in our DFT code, 9 runs (120 to 122 atoms): 44 to 362 s each on 16 vCPUs (AMD EPYC, Intel Xeon).", "rev-vdW-DF2 single point on a slab in our DFT code, with a search for lower electronic states, 4 runs (120 to 122 atoms): 33 to 981 s each on 16 vCPUs (AMD EPYC, Intel Xeon).", "a search for a fragment's poses with the learned potential PET-MAD (110 atoms): 230 s on 16 vCPUs (AMD EPYC).", "a search for a fragment's poses among spectators with the learned potential PET-MAD (122 atoms): 378 s on 16 vCPUs (Intel Xeon).", "r²SCAN+rVV10 single point on a slab in our DFT code, with a search for lower electronic states, 2 runs (120 to 122 atoms): 138 to 480 s each on 16 vCPUs (AMD EPYC, Intel Xeon).", "optB88-vdW single point on a slab in our DFT code, with a search for lower electronic states, 2 runs (120 to 122 atoms): 64 to 154 s each on 16 vCPUs (AMD EPYC, Intel Xeon).", "RPBE single point on a slab in our DFT code, with a search for lower electronic states, 2 runs (120 to 122 atoms): 36 to 73 s each on 16 vCPUs (AMD EPYC, Intel Xeon).", "rev-vdW-DF2 force constants of an adsorbate by finite differences in our DFT code (122 atoms): 620 s on 16 vCPUs (Intel Xeon)."]}